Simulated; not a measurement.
{"film": "HfN", "face": "HfN(100)", "precursor": "Hf(CH3O)(MeCp)2(CH3)", "co_reactants": ["(CH3)2NNH2"], "abbreviations": {"MeCpH": "1-methylcyclopentadiene, C6H8", "MeCp": "methylcyclopentadienyl, C6H7"}, "about": "A calculated cycle of thermal atomic layer deposition (ALD), in growth on one face of the film itself, so it says nothing of nucleation on another material. Its values are calculated, and use a measurement only where they say so. The precursor and the process may never have been tried, and volatility wasn't calculated. * marks an adsorbed species, (g) a gas and (s) a solid. Formulas show which atoms are joined, and no multiple bonds.", "caveat": "In rev-vdW-DF2's tests of this slab with Cl, CO and an adatom, a finer k-mesh than the energies' moved an energy of adsorption by up to 0.02 eV (1.1%), a wider cell (where the site was the same) by 0.01 eV (0.6%), and more held layers by 0.07 eV (3.0%), where the percentages are of those energies' mean size. Its low work function can bring the program's warning of density in the vacuum, but 7.5 Å more vacuum moved the energies of NH₃, NH₂ and Br by at most 0.001 eV (0.1% of their binding). Vibrations are taken on a rigid slab, so by the reduced mass the stretch of a bond to one of its N, other than H's, can be a quarter or more too low.", "series": ["Thermal ALD on HfN(100) with (CH3)2NNH2, in which the metal's precursor changes", "Thermal ALD on HfN(100) from Hf(CH3O)(MeCp)2(CH3), in which the co-reactant changes", "Thermal ALD from Hf(CH3O)(MeCp)2(CH3) and (CH3)2NNH2, in which the film or its face changes"], "conditions": "Hf(CH3O)(MeCp)2(CH3) at 10 Pa for 2 s, then (CH3)2NNH2 at 100 Pa for 10 s, each followed by 5 s in vacuum.", "method": {"slab": "The slab was cut from the crystal at rev-vdW-DF2's lattice (a = 4.529 Å), and is 6.9 Å thick, with its lowest 50% of atoms held and Hf and N outermost. In rev-vdW-DF2 it had the lowest surface energy of 6 endings with the film's own formula, of 6 low-index faces that aren't polar, each in its smallest cell.", "dft": "Plane-wave PAW DFT in our DFT code. Each adsorbed fragment and each step was calculated alone on a slab about 11 to 14 Å wide. Learned potentials proposed poses and paths, and rev-vdW-DF2 gave the structures and the adsorbates' harmonic vibrations. r²SCAN+rVV10, optB88-vdW and RPBE are single points on those. optB88-vdW is close kin to rev-vdW-DF2, so their agreement shows little. RPBE has no dispersion, and can leave a molecule unbound on those structures, which acts as a false barrier to its landing, so its kinetics means little for bulky precursors.", "network": "The steps were listed by rule: the loss of each ligand, the scissions of small fragments, chosen transfers of H and of ligands, and the ways to volatile products. A step outside that list may be faster. A metal complex or silane that any of our cycles doses is taken only in the pose in which it lands, even where a step makes it on the face. Some have a form that is lower by 0.2 to about 2 eV, so such a step can be far too slow. A larger ligand breaks down only by the one or two routes that a rough search with the learned potential PET-MAD found easiest, and takes H in one order. That choice matters: for one Ru precursor, adding other cycles' carbon fragments cut the growth 7 to 600 times, and the precursor's own deposition thousands of times. On a nitride the metal can also take one NH3, or a fragment of it, which may have fewer H as ligands leave. It keeps that while its other ligands leave in one assumed order. The metal and its N then join a nitride as at a kink, bare or with one adsorbed O, or in the further run with one halogen, and nitrides can grow in every run. No N bridges two adsorbed metal atoms, and the slab's own N can be bonded to, but leaves only by way of the solid. An amine or a hydrazine gives the metal N only by breaking on the face. For crowding, species with only N, H and the metal count as a co-reactant's, whichever reactant brought their N.", "rates": "Harmonic transition-state theory, on the adsorbates' own modes less a saddle's lowest, with those under 50 cm⁻¹ raised to that, and ideal gases with their full entropy. There's no tunnelling, and equivalent paths count once. Diffusion and a molecule's landing in its adsorbed state are assumed to have no barrier. An atom joins or leaves a solid, with no barrier, as a bare adatom. On a flat face a lone one usually lies well above the solid, so the last ligand may leave more easily at a real step or island. A metal atom can also do so with one of the face's O, as at a kink, and in a further run with one halogen. Either can give etching, which may or may not be real. Where DFT's layers of a compound film's own elements, or of Al or Zn, gather into islands, atoms also pass straight between those and the solids, which can speed etching as well as growth, though a step's values are a lone adatom's. Other atoms first have to leave theirs.", "simulation": "Our own mean-field rate equations, with 15 sites a nm² and nothing fitted to measurements, ran from the clean face for up to 100 cycles. Residues can go on building up for thousands, so even a growth that isn't marked as still changing may later fall, or stop. By-products never return, one with a metal, Si or B but no C or H leaves no faster than its vapour pressure in that functional allows (where it isn't also a reactant, and the calculated solids and 100 Pa of O2 can make it up; RPBE's is often many powers of ten above the others', and can give false etching), and the face keeps its structure. In a cycle, residues stay on top and block the face, and a solid that their chemical potentials favour is only noted. The precursor was also run by itself, on the steps that all its cycles on this face share, and once more with its metal's carbides, nitrides, oxides and phosphides free to grow and one atomic layer of the film within reach. Any carbon of its own can also become graphite, with no barrier, in a third such run, and in no other. In those three its own O, and its N except on a nitride, are crowded as its other fragments are. No other solid has a surface of its own, so the model can miss the growth of an oxide that ends a real window. The cycles ended sooner only where they repeated exactly, or were very slow to integrate. Any others are marked as still changing if their deposit varied by over 5% plus 0.005 atoms a nm² in the last 30, unless they swing. A swing's mean can depend on the time steps. The metal and each calculated compound of the film's two elements can grow, with no barrier to nucleation or to mixing, though a bare metal atom reaches a compound only through its pure solid, and one atomic layer of the earlier film can react in each cycle, or in the whole of a reactant's run by itself. Many windows rest on that depth. Bare foreign adatoms that are under 1e-20 a site name no solid, unless the face also holds islands of them, or bare carbon chains.", "crowding": "A fragment's binding weakens as in DFT's layers of it, or of one with the same two or more atoms other than H, and steeply beyond the densest, which a small cell can make too sharp for a large ligand. Any other, and NH3, is raised by the layer's spreading pressure times its van der Waals footprint, and if it's volatile by at most its binding. Any attraction in DFT's layers is left out, unless single atoms gather into islands. A gas with a calculated vapour pressure counts as volatile above 1e-4 Pa, a sharp switch that can itself start or stop the growth. Only this cycle's own layers lend their curves, so another cycle on this face may crowd the same fragment differently. A molecule that may lie on top of the layer takes almost no room, so one that evaporates slowly can pile up past a layer. A metal complex's saddle is raised as its reactants are, and any other by the mean of its two sides. There are no hydrogen bonds between unlike species, so NH3 and H2O are hindered too much. In 5678 of our rev-vdW-DF2 calculations of a fragment or a saddle in a layer of another, made after this rule was chosen, the mean rise was 0.52 eV, and 0.80 eV by this rule, whose mean error was 0.50 eV (77% of the rises' mean size). 40% of those layers were of O, CO, Cl or F, and 75% on pure metals. A full layer can jam, since a step's products need their whole size in it, which can give a false lack of growth. Growth can be very sensitive to those sizes: making one residue 7% smaller cut one cycle's a hundredfold, and giving fragments that differ only in H their own sizes, in place of one, moved some onsets by over 200 K, in several functionals alike. The model also assumes that H crowds only H, that bare metal atoms crowd only each other, that a co-reactant's own O, N, halogen, Si, B, Al or Zn species crowd only each other (but for O beside a halide or oxide precursor), and that all the rest crowd each other. In DFT's layers those groups do crowd each other. The assumption stands in for a real layer's defects and for reactions on top of it, so the groups' amounts can add up to more than a real face holds. One further run has a single group. Where a layer was calculated in two cells, and its lone fragment binds more strongly in the wider one than in the narrower, that gain is left out, as is any smaller repulsion."}, "checks_against_measurements": ["This model missed our pass mark against published processes (70% of each outcome right, and temperatures within 50 K, better than guessing their median and 75% in order). So did an earlier version, whose cases guided its changes. It ran at its own doses, on flat faces, and is fitted to no case, but wasn't built blind to any. Growth counted, self-limited or not, at any temperature that the paper tried, unless one foreign solid stayed favoured. The figures are rev-vdW-DF2's. Its new cases are too few for a pass. Of 6 processes that grew the metal, it grew it in 3, but all of those are just old cases with one more dose. In 6 that grew an oxide or a nitride, it grew no metal, but nothing else either. For 7 precursors, its temperatures of decomposition were a mean 219 K from the published ones (42% of the absolute temperature; +162 K with its sign), or 120 K (23%; +40 K) if their carbon can become graphite, against 85 K for guessing their median. Many of the published ones are only upper bounds, and one is disputed. On the old cases, which are no test of the changes, it grew the metal in 19 of the 24 that did (RPBE in 4, and rev-vdW-DF2 in 2 if every adsorbate crowds every other), and wrongly in 3 of the 11 that didn't. It was off by 78 K (16%; +58 K) in 18 lowest reported temperatures of growth, against 47 K for guessing, and by 267 K (50%; +255 K) in 8 of decomposition, or 126 K (24%; +37 K) with graphite, against 86 K. Temperatures outside 50 to 650 °C count as those ends, and without graphite 9 of the 15 precursors didn't decompose below 650 °C. Most of the processes that grew the metal burn the ligands of Ru, Rh or Ir, and none confirms the model's growth from a chloride, or of a silicide or an aluminide.", "The model also missed our pass mark on published processes for Co, Cu, Ni, Pt, W and four nitrides, with no silicide or aluminide among them. They were listed beforehand, but the model was then changed after runs on closely related cycles, and a few weren't calculated. In rev-vdW-DF2 it grew the metal in 13 of 15 that did (7 if every adsorbate crowds every other, and 4 in RPBE), though two of those were only a Cu precursor's own decomposition. The count stayed at 13 until more of nitrogen's steps were added, which made it 14, but that came after these results had been seen, so the gain is no test. It grew the metal in just 2 of 12 more that had been set aside as poorer tests. It grew a conducting nitride in 2 of 10 that did, and only from 450 °C. Of 28 that gave an oxide, another nitride or nothing, it wrongly grew the conductor in 11 (4 with that crowding), and nothing in 14. With O₂ or O₃ as the only co-reactant, all 12 processes of Co, Cu, Ni and W really gave oxides, but it gave the metal in 7. It was off by a mean 122 K (23% of the absolute temperature; +89 K with its sign) in 11 lowest reported temperatures of growth, most of all on the nitrides, against 79 K for guessing their median. In 11 temperatures of decomposition, many only bounds and none on Cu or Ni, it was off by 264 K (51%; +264 K), or 135 K (26%; +84 K) with graphite, against 66 K. Those figures count as 650 °C the 2 that didn't grow below that, and the 7 that didn't decompose (1 with graphite).", "Against the tabulated enthalpies of 26 whole reactions of 12 precursors (halides, carbonyls and RuO₄), for each molecule of precursor, the mean absolute error was 1.57 eV (47% of the mean size) in rev-vdW-DF2, 1.59 (47%) in r²SCAN+rVV10, 1.94 (57%) in optB88-vdW and 1.76 (52%) in RPBE. Every one was too far uphill in every method, so the methods' spread doesn't show this error. VASP repeated three of them in all but RPBE, and was a further 0.05 to 0.36 eV uphill (2% to 13% of the error). In rev-vdW-DF2, 93 differences between them of over 0.3 eV (5.1 on average) were 15% off, and 95% had the right sign. So rev-vdW-DF2 missed our pass mark (0.5 eV and 15%). For 3 that burn two precursors' ligands, the mean absolute error was 5.53 eV (8.9% of the mean size) in rev-vdW-DF2, 4.46 (7.1%) in r²SCAN+rVV10, 5.67 (9.1%) in optB88-vdW and 4.88 (7.8%) in RPBE. So rev-vdW-DF2 missed our pass mark (the same).", "Against 15 barriers of small molecules on Ru, Rh, Ir and NiAl, derived from measurements (three are those of functionals that match molecular beams, one of them RPBE), the mean absolute error was 0.41 eV (46% of the mean size) in rev-vdW-DF2, 0.50 (55%) in r²SCAN+rVV10, 0.35 (39%) in optB88-vdW and 0.16 (18%) in RPBE. On average rev-vdW-DF2 put the 7 from the gas 0.56 eV (77%) too low, the 5 splittings on the surface 0.29 eV (31%) too low and the 3 recombinations 0.28 eV (22%) too high. In rev-vdW-DF2, 29 differences between them of over 0.2 eV (0.87 on average) were 58% off, and 86% had the right sign. So rev-vdW-DF2 missed our pass mark (0.2 eV and 25%, with differences under 50% off and 85% right in sign). RPBE met it. Trends between faces are barely tested. No measured case had a halogen, a precursor or a large ligand, or was on Mo or a silicide.", "Against 9 binding energies of H, O and small molecules on Ru, Rh and Ir, derived from measurements, the mean absolute error was 0.33 eV (29% of the mean size) in rev-vdW-DF2, 0.49 (43%) in r²SCAN+rVV10, 0.33 (29%) in optB88-vdW and 0.29 (25%) in RPBE. In rev-vdW-DF2, all of them were too strong. RPBE's error is mostly that of NH₃ and two alkanes, which it binds too weakly or not at all. In rev-vdW-DF2, 7 differences between them of over 0.2 eV (0.61 on average) were 25% off, and 100% had the right sign. So rev-vdW-DF2 missed our pass mark (0.2 eV and 25%, with differences under 50% off and 85% right in sign). Trends between faces are barely tested. No measured case had a halogen, a precursor or a large ligand, or was on Mo or a compound."], "this_network": {"fragments": 124, "steps": {"with a saddle": 219, "with no saddle on their lowest proposed path": 3, "with an estimated top": 17, "left out for want of a value": 1}, "layers": 18, "left_out": ["Hf(CH3O)(MeCp)2(CH3)* + H* → Hf(CH3O)(MeCp)(CH3)* + MeCpH*"]}, "how_steps_are_given": "Each functional's list is the reaction energy and the barrier (electronic, in eV), and log10 of the rate constant per second at 200, 300 and 400 °C. All are for the bare face, and count from reactants that lie apart, so crowding changes them. A rate is the constant times each reactant's coverage, and a landing's is for one site at its dose's pressure. The bonds and the prefactor are rev-vdW-DF2's, and the prefactor goes with the electronic barrier at 300 °C. The lists of fastest steps rank only scissions, chosen transfers and desorption, and not additions or most other reverse steps, which may be faster.", "cycle": {"simulation": "rev-vdW-DF2's at 325 °C", "outcome": "unlimited growth, off the film's composition, with solid C favoured", "its last cycle's balance for each Hf atom, to two figures, without traces but with side reactions, which an endless supply of gas can make huge": "Hf(CH3O)(MeCp)2(CH3)(g) + 120000 (CH3)2NNH2(g) → 0.33 Hf3N4(s) + 0.23 MeCpH(g) + 1.8 cyclo[C(CH2)CHCHCHCH](g) + 1.5 HN(CH3)2(g) + 120000 CH3NCH2(g) + 0.16 C2H4(g) + 29 CH2NH(g) + 90 HCN(g) + CO(g) + 73000 H2(g) + 24000 N2(g) + 0.1 CH3(g) + CH4(g) + 72000 NH3(g)", "doubt": "For its gases to leave at 325 °C, the model's crowding has to weaken their binding: cyclo[C(CH2)CHCHCHCH]'s by at least 1.0 eV. On a real face they may stay, or react in another way.", "route": "One closed route along that cycle's net flows, for one unit of Hf3N4. Others run beside it, so its net reaction needn't be the balance.", "net": {"reaction": "3 Hf(CH3O)(MeCp)2(CH3)(g) + 7 (CH3)2NNH2(g) → Hf3N4(s) + 6 cyclo[C(CH2)CHCHCHCH](g) + 7 CH3NCH2(g) + 3 CH2NH(g) + 3 CO(g) + 18 H2(g)", "electronic energy, and free energy at 200, 300 and 400 °C with each gas at 1 bar, in eV": {"rev-vdW-DF2": [18.02, -4.64, -8.34, -12.07], "r²SCAN+rVV10": [20.91, -1.76, -5.45, -9.19], "optB88-vdW": [17.01, -5.65, -9.35, -13.08], "RPBE": [15.04, -7.63, -11.32, -15.05]}, "agreement": "The functionals agree on the sign at 300 °C, where they differ by up to 5.87 eV, or 68% of its mean size."}, "doses": [{"dose": "Hf(CH3O)(MeCp)2(CH3)", "sum": "3 Hf(CH3O)(MeCp)2(CH3)(g) + 2 NH2* + 5 NH* → Hf3N4(s) + 6 cyclo[C(CH2)CHCHCHCH](g) + 3 CH2NH(g) + 3 CO(g) + 12 H2(g)", "steps": [{"step": "Hf(CH3O)(MeCp)2(CH3)(g) → Hf(CH3O)(MeCp)2(CH3)*", "times": "3", "rev-vdW-DF2": [-2.26, 0.0, 3.6, 3.6, 3.5], "r²SCAN+rVV10": [-2.85, 0.0, 3.6, 3.6, 3.5], "optB88-vdW": [-2.52, 0.0, 3.6, 3.6, 3.5], "RPBE": [0.3, 0.3, -6.2, -5.6, -5.1]}, {"step": "Hf(CH3O)(MeCp)2(CH3)* → Hf(CH3O)(MeCp)(CH3)* + (MeCp)*", "times": "3", "note": "Its top isn't a converged saddle, but is held where a learned potential's was.", "rev-vdW-DF2": [-0.88, 0.37, 9.2, 9.9, 10.4], "r²SCAN+rVV10": [-0.96, 0.3, 9.9, 10.5, 10.9], "optB88-vdW": [-0.91, 0.3, 9.9, 10.5, 10.9], "RPBE": [-0.95, 0.24, 10.5, 11.0, 11.3], "log10_prefactor": 13.1}, {"step": "Hf(CH3O)(MeCp)(CH3)* → Hf(MeCp)(CH3)* + CH3O*", "times": "3", "rev-vdW-DF2": [0.51, 1.2, 0.4, 2.5, 4.1], "r²SCAN+rVV10": [0.42, 1.16, 0.9, 3.0, 4.4], "optB88-vdW": [0.48, 1.15, 0.9, 3.0, 4.4], "RPBE": [0.13, 1.12, 1.3, 3.3, 4.7], "bonds_at_the_saddle": "Hf–O 3.34 Å", "log10_prefactor": 13.1}, {"step": "Hf(MeCp)(CH3)* → Hf(MeCp)* + CH3*", "times": "3", "rev-vdW-DF2": [0.82, 1.27, -1.0, 1.4, 3.1], "r²SCAN+rVV10": [0.68, 1.18, -0.1, 2.1, 3.7], "optB88-vdW": [0.71, 1.18, -0.1, 2.2, 3.7], "RPBE": [0.25, 0.99, 2.0, 3.9, 5.2], "bonds_at_the_saddle": "Hf–C 3.88 Å", "log10_prefactor": 12.5}, {"step": "CH3O* → HCHO* + H*", "times": "3", "rev-vdW-DF2": [0.35, 1.43, -1.6, 0.7, 2.4], "r²SCAN+rVV10": [0.05, 1.44, -1.8, 0.6, 2.3], "optB88-vdW": [0.2, 1.39, -1.2, 1.1, 2.7], "RPBE": [0.39, 1.52, -2.6, -0.1, 1.7], "bonds_at_the_saddle": "C–H 2.52 Å", "log10_prefactor": 13.3}, {"step": "HCHO* → HCO* + H*", "times": "3", "rev-vdW-DF2": [0.58, 1.06, 3.2, 4.9, 6.1], "r²SCAN+rVV10": [0.58, 1.13, 2.4, 4.3, 5.6], "optB88-vdW": [0.52, 1.06, 3.2, 4.9, 6.1], "RPBE": [0.57, 1.15, 2.2, 4.1, 5.5], "bonds_at_the_saddle": "C–H 1.77 Å", "log10_prefactor": 14.2}, {"step": "HCO* → CO* + H*", "times": "3", "note": "Its lowest proposed path had no saddle. Any further barrier is the height of a pose on that path over the lowest one.", "rev-vdW-DF2": [0.32, 0.78, 6.6, 8.0, 9.0], "r²SCAN+rVV10": [0.34, 0.88, 5.6, 7.2, 8.3], "optB88-vdW": [0.28, 0.82, 6.2, 7.6, 8.7], "RPBE": [0.1, 0.64, 8.1, 9.3, 10.1], "log10_prefactor": 14.9}, {"step": "CO* → CO(g)", "times": "3", "rev-vdW-DF2": [1.16, 1.16, 3.6, 5.6, 7.0], "r²SCAN+rVV10": [1.28, 1.28, 2.3, 4.5, 6.0], "optB88-vdW": [1.21, 1.21, 3.0, 5.1, 6.5], "RPBE": [0.84, 0.84, 7.0, 8.4, 9.4], "log10_prefactor": 15.8}, {"step": "CH3* → CH2* + H*", "times": "3", "rev-vdW-DF2": [0.74, 1.55, -3.0, -0.3, 1.5], "r²SCAN+rVV10": [0.5, 1.54, -2.9, -0.3, 1.6], "optB88-vdW": [0.63, 1.49, -2.4, 0.1, 1.9], "RPBE": [0.82, 1.69, -4.5, -1.6, 0.5], "bonds_at_the_saddle": "C–H 1.92 Å", "log10_prefactor": 13.3}, {"step": "CH2* + NH* → CH2NH*", "times": "3", "rev-vdW-DF2": [-0.54, 0.79, 4.2, 5.7, 6.8], "r²SCAN+rVV10": [-0.27, 1.06, 1.4, 3.4, 4.8], "optB88-vdW": [-0.39, 0.83, 3.8, 5.3, 6.5], "RPBE": [-0.37, 0.88, 3.3, 5.0, 6.1], "bonds_at_the_saddle": "C–N 2.35 Å", "log10_prefactor": 12.7}, {"step": "CH2NH* → CH2NH(g)", "times": "3", "rev-vdW-DF2": [1.98, 1.98, -3.7, -0.1, 2.3], "r²SCAN+rVV10": [2.45, 2.45, -8.8, -4.3, -1.2], "optB88-vdW": [2.14, 2.14, -5.5, -1.6, 1.1], "RPBE": [1.45, 1.45, 1.8, 4.5, 6.3], "log10_prefactor": 17.2}, {"step": "2 NH* → NH2* + N*", "rev-vdW-DF2": [0.31, 0.72, 5.0, 6.1, 6.9], "r²SCAN+rVV10": [0.36, 0.76, 4.6, 5.8, 6.7], "optB88-vdW": [0.39, 0.82, 3.9, 5.3, 6.2], "RPBE": [0.72, 1.11, 0.9, 2.7, 4.0], "bonds_at_the_saddle": "N–H 1.33 Å, N–H 1.31 Å", "log10_prefactor": 12.5}, {"step": "Hf(MeCp)* + NH2* → Hf(MeCp)(NH2)*", "times": "3", "rev-vdW-DF2": [-1.22, 0.26, 10.3, 10.7, 11.0], "r²SCAN+rVV10": [-1.11, 0.35, 9.3, 10.0, 10.4], "optB88-vdW": [-1.15, 0.27, 10.2, 10.7, 11.0], "RPBE": [-0.87, 0.37, 9.1, 9.8, 10.3], "bonds_at_the_saddle": "Hf–N 3.22 Å", "log10_prefactor": 13.0}, {"step": "Hf(MeCp)(NH2)* → Hf(MeCp)(NH)* + H*", "times": "3", "rev-vdW-DF2": [-0.21, 0.71, 6.5, 7.6, 8.3], "r²SCAN+rVV10": [-0.43, 0.74, 6.2, 7.3, 8.1], "optB88-vdW": [-0.38, 0.72, 6.4, 7.5, 8.3], "RPBE": [-0.27, 0.83, 5.2, 6.5, 7.4], "bonds_at_the_saddle": "N–H 1.40 Å", "log10_prefactor": 13.8}, {"step": "Hf(MeCp)(NH)* → Hf(MeCp)N* + H*", "times": "3", "rev-vdW-DF2": [0.56, 1.01, 3.1, 4.8, 5.9], "r²SCAN+rVV10": [0.35, 1.01, 3.1, 4.7, 5.9], "optB88-vdW": [0.4, 1.03, 2.8, 4.6, 5.8], "RPBE": [0.49, 1.06, 2.5, 4.3, 5.5], "bonds_at_the_saddle": "N–H 1.46 Å", "log10_prefactor": 13.6}, {"step": "Hf(MeCp)N* → HfN* + (MeCp)*", "times": "3", "note": "Its top is the highest of several saddles.", "rev-vdW-DF2": [0.58, 1.03, 1.8, 3.7, 5.0], "r²SCAN+rVV10": [0.64, 1.12, 0.9, 2.9, 4.3], "optB88-vdW": [0.53, 0.97, 2.5, 4.2, 5.5], "RPBE": [0.79, 1.3, -1.0, 1.3, 3.0], "bonds_at_the_saddle": "Hf–C 3.77 Å", "log10_prefactor": 12.8}, {"step": "(MeCp)* → cyclo[C(CH2)CHCHCHCH]* + H*", "times": "6", "rev-vdW-DF2": [-0.34, 1.12, 2.0, 3.8, 5.0], "r²SCAN+rVV10": [-0.68, 1.06, 2.6, 4.3, 5.5], "optB88-vdW": [-0.49, 1.11, 2.1, 3.9, 5.1], "RPBE": [-0.34, 1.29, 0.1, 2.2, 3.7], "bonds_at_the_saddle": "C–H 1.63 Å", "log10_prefactor": 13.6}, {"step": "cyclo[C(CH2)CHCHCHCH]* → cyclo[C(CH2)CHCHCHCH](g)", "times": "6", "rev-vdW-DF2": [3.27, 3.27, -17.0, -11.0, -6.8], "r²SCAN+rVV10": [3.9, 3.9, -23.7, -16.5, -11.5], "optB88-vdW": [3.44, 3.44, -18.8, -12.5, -8.1], "RPBE": [1.99, 1.99, -3.4, 0.2, 2.7], "log10_prefactor": 17.7}, {"step": "HfN* → HfN(s), as at a kink, with no saddle by assumption", "times": "3", "reaction_energy_eV": {"rev-vdW-DF2": -3.27, "r²SCAN+rVV10": -3.31, "optB88-vdW": -3.12, "RPBE": -2.89}}, {"step": "3 HfN(s) + N* → Hf3N4(s)", "reaction_energy_eV": {"rev-vdW-DF2": -1.29, "r²SCAN+rVV10": -1.35, "optB88-vdW": -1.24, "RPBE": -0.97}}, {"step": "2 H* → H2*", "times": "12", "rev-vdW-DF2": [0.57, 1.15, 0.9, 3.0, 4.5], "r²SCAN+rVV10": [0.92, 1.37, -1.5, 1.1, 2.9], "optB88-vdW": [0.73, 1.28, -0.5, 1.8, 3.5], "RPBE": [0.76, 1.35, -1.2, 1.3, 3.0], "bonds_at_the_saddle": "H–H 1.17 Å", "log10_prefactor": 13.1}, {"step": "H2* → H2(g)", "times": "12", "rev-vdW-DF2": [0.15, 0.15, 12.4, 12.5, 12.6], "r²SCAN+rVV10": [0.22, 0.22, 11.7, 11.9, 12.1], "optB88-vdW": [12.3, 12.5, 12.5], "RPBE": [-0.05, 0.0, 13.0, 13.1, 13.1], "log10_prefactor": 13.9}]}, {"dose": "(CH3)2NNH2", "sum": "7 (CH3)2NNH2(g) → 7 CH3NCH2(g) + 6 H2(g) + 2 NH2* + 5 NH*", "steps": [{"step": "(CH3)2NNH2(g) → (CH3)2NNH2*", "times": "7", "rev-vdW-DF2": [-1.43, 0.0, 5.0, 5.0, 4.9], "r²SCAN+rVV10": [-1.62, 0.0, 5.0, 5.0, 4.9], "optB88-vdW": [-1.54, 0.0, 5.0, 5.0, 4.9], "RPBE": [-0.29, 0.0, 2.4, 2.1, 1.9]}, {"step": "(CH3)2NNH2* → CH3N(CH3)NH* + H*", "times": "5", "rev-vdW-DF2": [-0.84, 0.62, 7.7, 8.6, 9.2], "r²SCAN+rVV10": [-1.16, 0.58, 8.0, 8.8, 9.4], "optB88-vdW": [-1.01, 0.65, 7.3, 8.2, 8.9], "RPBE": [-1.01, 0.66, 7.2, 8.2, 8.9], "bonds_at_the_saddle": "N–H 1.39 Å", "log10_prefactor": 14.0}, {"step": "(CH3)2NNH2* → N(CH3)2* + NH2*", "times": "2", "rev-vdW-DF2": [-2.49, 0.25, 11.4, 11.8, 12.1], "r²SCAN+rVV10": [-2.87, 0.29, 11.1, 11.5, 11.8], "optB88-vdW": [-2.67, 0.2, 11.9, 12.2, 12.4], "RPBE": [-2.81, 0.24, 11.5, 11.9, 12.1], "bonds_at_the_saddle": "N–N 1.72 Å", "log10_prefactor": 14.0}, {"step": "CH3N(CH3)NH* → N(CH3)2* + NH*", "times": "5", "rev-vdW-DF2": [-1.0, 0.79, 6.0, 7.4, 8.3], "r²SCAN+rVV10": [-1.3, 0.76, 6.3, 7.6, 8.5], "optB88-vdW": [-1.19, 0.7, 6.9, 8.1, 9.0], "RPBE": [-1.46, 0.74, 6.5, 7.8, 8.7], "bonds_at_the_saddle": "N–N 1.93 Å", "log10_prefactor": 14.3}, {"step": "N(CH3)2* → CH3NCH2* + H*", "times": "7", "rev-vdW-DF2": [0.17, 0.8, 4.2, 5.6, 6.5], "r²SCAN+rVV10": [-0.11, 0.85, 3.7, 5.1, 6.1], "optB88-vdW": [0.03, 0.78, 4.5, 5.8, 6.7], "RPBE": [0.11, 0.99, 2.2, 3.9, 5.1], "bonds_at_the_saddle": "C–H 2.09 Å", "log10_prefactor": 12.6}, {"step": "CH3NCH2* → CH3NCH2(g)", "times": "7", "rev-vdW-DF2": [1.97, 1.97, -3.6, 0.0, 2.5], "r²SCAN+rVV10": [2.43, 2.43, -8.5, -4.1, -1.0], "optB88-vdW": [2.15, 2.15, -5.5, -1.6, 1.1], "RPBE": [1.34, 1.34, 3.1, 5.5, 7.2], "log10_prefactor": 17.3}, {"step": "2 H* → H2*", "times": "6", "values": "as above"}, {"step": "H2* → H2(g)", "times": "6", "values": "as above"}]}]}, "competing_reactions": {"fastest_steps_of_each_reactant_and_ligand": {"Hf(CH3O)(MeCp)2(CH3)*": [{"step": "Hf(CH3O)(MeCp)2(CH3)* → Hf(CH3O)(MeCp)(CH3)* + (MeCp)*", "values": "as above"}, {"step": "Hf(CH3O)(MeCp)2(CH3)* → Hf(CH3O)(MeCp)2* + CH3*", "note": "Its top is the highest of several saddles.", "rev-vdW-DF2": [0.79, 3.4, 4.9, 6.0], "r²SCAN+rVV10": [-0.28, 0.76, 3.7, 5.2, 6.2], "optB88-vdW": [-0.18, 0.78, 3.5, 5.0, 6.1], "RPBE": [-0.3, 0.96, 1.6, 3.4, 4.7], "bonds_at_the_saddle": "Hf–C 4.08 Å", "log10_prefactor": 11.9}, {"step": "Hf(CH3O)(MeCp)2(CH3)* → Hf(CH3O)(MeCp)2(CH2)* + H*", "rev-vdW-DF2": [0.09, 1.1, 2.5, 4.3, 5.6], "r²SCAN+rVV10": [-0.13, 1.1, 2.5, 4.3, 5.6], "optB88-vdW": [-0.06, 1.07, 2.8, 4.6, 5.8], "RPBE": [-0.2, 1.16, 1.9, 3.8, 5.1], "bonds_at_the_saddle": "C–H 1.75 Å", "log10_prefactor": 14.0}, {"step": "Hf(CH3O)(MeCp)2(CH3)* → Hf(CH3O)(MeCp)2(CH3)(g)", "rev-vdW-DF2": [2.26, 2.26, -4.4, -0.2, 2.7], "r²SCAN+rVV10": [2.85, 2.85, -10.6, -5.3, -1.7], "optB88-vdW": [2.52, 2.52, -7.1, -2.5, 0.8], "RPBE": [-0.3, 0.0, 13.0, 13.1, 13.1], "log10_prefactor": 19.7}], "(CH3)2NNH2*": [{"step": "(CH3)2NNH2* → N(CH3)2* + NH2*", "values": "as above"}, {"step": "(CH3)2NNH2* → CH3N(CH3)NH* + H*", "values": "as above"}, {"step": "(CH3)2NNH2* → (CH3)2NNH2(g)", "rev-vdW-DF2": [1.43, 1.43, 3.5, 6.0, 7.7], "r²SCAN+rVV10": [1.62, 1.62, 1.4, 4.2, 6.2], "optB88-vdW": [1.54, 1.54, 2.3, 5.0, 6.8], "RPBE": [0.29, 0.29, 13.0, 13.1, 13.1], "log10_prefactor": 18.5}], "CH3*": [{"step": "CH3* → CH2* + H*", "values": "as above"}, {"step": "CH3* → CH3(g)", "rev-vdW-DF2": [2.48, 2.48, -10.1, -5.7, -2.7], "r²SCAN+rVV10": [2.57, 2.57, -11.0, -6.5, -3.3], "optB88-vdW": [2.55, 2.55, -10.9, -6.4, -3.2], "RPBE": [2.18, 2.18, -6.9, -3.1, -0.4], "log10_prefactor": 16.1}], "(MeCp)*": [{"step": "(MeCp)* → cyclo[C(CH2)CHCHCHCH]* + H*", "values": "as above"}], "CH3O*": [{"step": "CH3O* → HCHO* + H*", "values": "as above"}, {"step": "CH3O* → CH3* + O*", "rev-vdW-DF2": [-0.44, 1.99, -8.1, -4.5, -2.0], "r²SCAN+rVV10": [-0.76, 2.04, -8.6, -5.0, -2.4], "optB88-vdW": [-0.63, 1.93, -7.4, -4.0, -1.6], "RPBE": [-0.71, 2.11, -9.4, -5.6, -3.0], "bonds_at_the_saddle": "C–O 1.96 Å", "log10_prefactor": 13.0}]}, "the_precursor_alone": {"about": "One dose and purge of the precursor on the clean face at 400 °C, in rev-vdW-DF2's simulation.", "gases_given_off_less_taken_up_per_nm2": {"H2(g)": 8.9, "cyclo[C(CH2)CHCHCHCH](g)": 3.5, "Hf(CH3O)(MeCp)2(CH3)(g)": -3.0, "CO(g)": 3.0, "C2H4(g)": 1.3, "CH3(g)": 0.39, "CH4(g)": 0.033}, "left_on_each_nm2": {"Hf*": 2.9, "cyclo[C(CH2)CHCHCHCH]*": 2.5}, "one_of_its_routes": "Hf(CH3O)(MeCp)2(CH3)(g) → Hf* + 2 cyclo[C(CH2)CHCHCHCH](g) + 1/2 C2H4(g) + CO(g) + 3 H2(g)", "steps": [{"step": "Hf(CH3O)(MeCp)2(CH3)(g) → Hf(CH3O)(MeCp)2(CH3)*", "values": "as above"}, {"step": "Hf(CH3O)(MeCp)2(CH3)* → Hf(CH3O)(MeCp)(CH3)* + (MeCp)*", "values": "as above"}, {"step": "Hf(CH3O)(MeCp)(CH3)* → Hf(MeCp)(CH3)* + CH3O*", "values": "as above"}, {"step": "Hf(MeCp)(CH3)* → Hf(MeCp)* + CH3*", "values": "as above"}, {"step": "Hf(MeCp)* → Hf(cyclo[C(CH2)CHCHCHCH])* + H*", "rev-vdW-DF2": [-0.35, 0.79, 5.7, 6.9, 7.8], "r²SCAN+rVV10": [-0.5, 0.92, 4.3, 5.7, 6.8], "optB88-vdW": [-0.42, 0.84, 5.1, 6.4, 7.4], "RPBE": [-0.13, 0.98, 3.7, 5.2, 6.3], "bonds_at_the_saddle": "C–H 1.44 Å", "log10_prefactor": 13.8}, {"step": "Hf(cyclo[C(CH2)CHCHCHCH])* → Hf* + cyclo[C(CH2)CHCHCHCH]*", "note": "Its top is the highest of several saddles.", "rev-vdW-DF2": [1.19, 1.75, -5.2, -2.0, 0.2], "r²SCAN+rVV10": [1.0, 1.62, -3.8, -0.9, 1.1], "optB88-vdW": [0.99, 1.56, -3.2, -0.4, 1.6], "RPBE": [1.6, 2.13, -9.2, -5.4, -2.7], "bonds_at_the_saddle": "Hf–C 3.29 Å", "log10_prefactor": 13.4}, {"step": "(MeCp)* → cyclo[C(CH2)CHCHCHCH]* + H*", "values": "as above"}, {"step": "cyclo[C(CH2)CHCHCHCH]* → cyclo[C(CH2)CHCHCHCH](g)", "times": "2", "values": "as above"}, {"step": "CH3O* → HCHO* + H*", "values": "as above"}, {"step": "HCHO* → HCO* + H*", "values": "as above"}, {"step": "HCO* → CO* + H*", "values": "as above"}, {"step": "CO* → CO(g)", "values": "as above"}, {"step": "CH3* → CH2* + H*", "values": "as above"}, {"step": "2 CH2* → C2H4*", "times": "1/2", "rev-vdW-DF2": [-0.79, 0.81, 4.5, 6.1, 7.1], "r²SCAN+rVV10": [-0.55, 1.11, 1.4, 3.5, 4.9], "optB88-vdW": [-0.7, 0.87, 3.9, 5.6, 6.7], "RPBE": [-0.85, 0.92, 3.4, 5.1, 6.3], "bonds_at_the_saddle": "C–C 2.32 Å", "log10_prefactor": 13.2}, {"step": "C2H4* → C2H4(g)", "times": "1/2", "rev-vdW-DF2": [0.98, 0.98, 5.9, 7.7, 8.9], "r²SCAN+rVV10": [1.46, 1.46, 0.8, 3.5, 5.3], "optB88-vdW": [1.14, 1.14, 4.2, 6.3, 7.7], "RPBE": [0.53, 0.53, 10.7, 11.7, 12.3], "log10_prefactor": 16.3}, {"step": "2 H* → H2*", "times": "3", "values": "as above"}, {"step": "H2* → H2(g)", "times": "3", "values": "as above"}]}, "by_thermodynamics": {"about": "Each reactant's most favourable overall reaction by itself or with the film, whatever its rate, among the calculated solids and this network's gases, by rev-vdW-DF2's free energy at 300 °C.", "Hf(CH3O)(MeCp)2(CH3)": {"reaction": "Hf(CH3O)(MeCp)2(CH3)(g) → 1/2 HfO2(s) + 1/2 HfC(s) + 17/2 C(s) + 5 CH4(g)", "electronic energy, and free energy at 200, 300 and 400 °C with each gas at 1 bar, in eV": {"rev-vdW-DF2": [-6.5, -8.83, -9.25, -9.66], "r²SCAN+rVV10": [-6.78, -9.12, -9.54, -9.95], "optB88-vdW": [-6.64, -8.98, -9.4, -9.8], "RPBE": [-5.57, -7.91, -8.33, -8.73]}, "agreement": "The functionals agree on the sign at 300 °C, where they differ by up to 1.21 eV, or 13% of its mean size."}, "(CH3)2NNH2": {"reaction": "6 HfN(s) + (CH3)2NNH2(g) → 2 Hf3N4(s) + 2 CH4(g)", "electronic energy, and free energy at 200, 300 and 400 °C with each gas at 1 bar, in eV": {"rev-vdW-DF2": [-3.54, -4.15, -4.24, -4.33], "r²SCAN+rVV10": [-4.45, -5.06, -5.15, -5.24], "optB88-vdW": [-3.92, -4.53, -4.62, -4.71], "RPBE": [-3.03, -3.64, -3.73, -3.82]}, "agreement": "The functionals agree on the sign at 300 °C, where they differ by up to 1.42 eV, or 32% of its mean size."}}, "decomposition_in_the_gas": {"method": "Single points in Gaussian bases in our DFT code, on PBE0-D3(BJ) structures, for the single steps that a search with the learned potential OrbMol-v2 found likeliest. Saddles have transition-state theory's rates, and bonds that break without one a ceiling, from rejoining at every collision. The rates are for 10 Pa of the vapour in 100 Pa of N2, and are forward ones alone, so less is lost where the products rejoin. Surfaces, chains and routes of several steps aren't counted, and can be far faster. Against 5 measured rates of silanes' and aluminium alkyls' eliminations at high pressure, the rates were off by a mean factor of 18.1 in ωB97M-V, 19.8 in PBE0-D3(BJ) and 86.0 in r²SCAN-D4. As free-energy barriers, in ωB97M-V, 8 differences between them of over 0.2 eV (0.68 on average) were 29% off, and 100% had the right sign. So ωB97M-V missed our pass mark (tenfold, with differences under 50% off and 85% right in sign). No transition metal's rate was checked, nor the slowing at low pressure. These rates aren't in the simulation.", "Hf(CH3O)(MeCp)2(CH3)": {"fastest_at_400_°C": "Hf(CH3O)(MeCp)2(CH3) → Hf(HCHO)(MeCp)2 + CH4", "log10 of the calculated channels' forward rate per second at 200, 300 and 400 °C": {"ωB97M-V": [-6.5, -3.2, -0.9], "PBE0-D3(BJ)": [-4.5, -1.6, 0.5], "r²SCAN-D4": [-4.0, -1.2, 0.8], "ωB97M(2)": [-5.5, -2.4, -0.2]}}, "(CH3)2NNH2": {"fastest_at_400_°C": "(CH3)2NNH2 → N(CH3)2 + NH2", "log10 of a ceiling on the calculated channels' forward rate per second at 200, 300 and 400 °C": {"ωB97M-V": [-9.6, -4.9, -1.7], "PBE0-D3(BJ)": [-8.5, -4.0, -1.1], "r²SCAN-D4": [-6.3, -2.5, 0.1], "ωB97M(2)": [-10.2, -5.3, -2.0], "CCSD(T)": [-9.4, -4.7, -1.6]}}}}, "simulated_growth": {"about": "Simulated every 25 °C. Growth is the metal's atoms a nm² in the last cycle, and counts from 0.15. It's unlimited, as in chemical vapour deposition, if it's over 30 or if a dose of the precursor by itself still deposits over a quarter as much after 200 to 1,900 s of it, on the shared steps, which lack any traps or routes that this cycle's add. That deposit may then still be changing, by tenfold or more. What one reactant deposits otherwise is named at about that share, and etching is a net loss of the metal. Such rates assume an endless supply of gas. Self-limited growth needn't be saturated, since the cycle may clear the residues that stop a reactant by itself. A window is where growth is self-limited, the metal's share of the deposit is within 9 at.% of the film's, the precursor doesn't go on depositing with its residues, and no foreign solid is named. One is named only if it's favoured at the end of every dose (in unlimited growth, of the precursor's), among the elements and the incomplete set of compounds, nearly all binary, that were calculated. The face also has to hold over one atom a nm² of each of its foreign elements, even if only in whole ligands, so a solid may be favoured within a window too. Of several, the one that gains most for each of its atoms is named, though another may be more stable. Here a deposit with over 7 N for 6 Hf is off the film's composition too, since Hf3N4 would otherwise count as HfN. All four functionals put every checked deposition from a halide, a carbonyl or RuO4 too far uphill, by about half of its enthalpy's mean size, so a lack of growth, or etching, may be false even where they agree.", "doubt": "On a nitride the model has only some of the states through which a real cycle may run, and the metal has to lose its halogens and organic ligands before it joins the film. That can decide the outcome, so a lack of growth may be false. In rev-vdW-DF2 a deposit of another composition grows at 325 to 650 °C, which doesn't count as the film. At 325 °C the solids gain 1.3 N for each Hf. Any metal from the precursor by itself grows at this compound face's rates, though it would soon cover the face, so such growth may be false. As the precursor lands, a ligand already lets go of much of its hold on the metal, so its binding includes that, and its first barriers aren't those of the whole molecule. Whether a search finds such a form is partly chance, and can make similar precursors' binding differ by over 2 eV. The precursor's carbon has no sink in the model's main runs, so any that stays shuts the face, and limits the growth by assumption. A lack of deposition by the precursor alone, or a window's upper end, is therefore no sign that it's stable. In the other limit, if its carbon can also become graphite with no barrier, which may be too easy, the precursor alone first goes on depositing at 325 °C in rev-vdW-DF2. Only bare C atoms and chains become graphite, so any other fragments can jam the face, and delay that by over 100 K. In optB88-vdW the equations couldn't be integrated at some temperatures up to 400 °C, which count as giving no growth. Near or below the simulated amounts of NH2*, DFT's layers rebuild the face or react, so their saturation is unsure, and a real face may go on reacting.", "rev-vdW-DF2": {"outcomes": {"50 to 300 °C": "no growth of HfN", "325 to 400 °C": "unlimited growth, off the film's composition, with solid C favoured", "425 °C": "unlimited growth, off the film's composition, with solid C favoured; a dose converts or removes nearly all of the main solid within reach, so the amounts may depend on that assumed depth", "450 to 525 °C": "unlimited growth, off the film's composition, with solid C favoured", "550 to 650 °C": "unlimited growth, off the film's composition, with solid HfC favoured"}, "°C": [100, 150, 200, 250, 300, 350, 400], "Hf in a cycle": [0, 0, 0.041, 0.088, 0.14, 0.81, 2.7], "N in a cycle": [0, 0, 0.054, 0.12, 0.19, 1.1, 3.6], "Hf from the precursor alone, with no sink for its carbon": [0, 0, 0, 0, 0.042, 0.46, 2.1], "Hf from the precursor alone, if its residues can form solids, and its carbon graphite, with no barrier": [0, 0, 0, 0, 0.043, 0.46, 2.1], "still_changing_in_the_last_cycle": "150 °C", "C left in broken ligands by its first dose": [4.4, 6.5, 6.5, 7.0, 11, 16, 16], "at_300_°C_where_the_cycles_give_no_growth": {"left_on_each_nm2": {"NH2*": 2.1, "cyclo[C(CH2)CHCHCHCH]*": 1.8, "NH*": 1.6, "CN*": 1.4}, "most_limiting_step": "cyclo[C(CH2)CHCHCHCH]* → cyclo[C(CH2)CHCHCHCH](g), in the dose and purge of (CH3)2NNH2. Its barrier on the bare face is 3.27 eV. Made ten times faster both ways, it raises the growth a few cycles later from 0.14 to 0.35, the most of 51 tried that pile up no residue. Over the last 20 of 200 more cycles the mean growth is 0.35 with that haste, and 0.14 without."}}, "r²SCAN+rVV10": {"outcomes": {"50 to 150 °C": "no growth of HfN", "175 °C": "no growth of HfN, with solid C favoured", "200 to 250 °C": "no growth of HfN", "275 to 350 °C": "no growth of HfN, with solid C favoured", "375 to 450 °C": "unlimited growth, off the film's composition, with solid C favoured", "475 to 500 °C": "unlimited growth, off the film's composition, with solid C favoured; a dose converts or removes nearly all of the main solid within reach, so the amounts may depend on that assumed depth", "525 to 600 °C": "unlimited growth, off the film's composition, with solid HfC favoured; a dose converts or removes nearly all of the main solid within reach, so the amounts may depend on that assumed depth", "625 to 650 °C": "unlimited growth, off the film's composition, with solid HfC favoured"}, "°C": [100, 150, 200, 250, 300, 350, 400], "Hf in a cycle": [0, 0, 0, 0, 0.021, 0.11, 0.56], "N in a cycle": [0, 0, 0, 0, 0.027, 0.14, 0.74], "Hf from the precursor alone, with no sink for its carbon": [0, 0, 0, 0, 0, 0.069, 0.45], "Hf from the precursor alone, if its residues can form solids, and its carbon graphite, with no barrier": [0, 0, 0, 0, 0, 0.069, 0.46], "C left in broken ligands by its first dose": [6.4, 6.6, 6.6, 7.2, 13, 15, 16], "at_350_°C_where_the_cycles_give_no_growth": {"left_on_each_nm2": {"CN*": 5.1, "NH*": 4.1, "NH2*": 1.7, "cyclo[C(CH2)CHCHCHCH]*": 0.24}, "most_limiting_step": "HCN* → HCN(g), in the dose and purge of (CH3)2NNH2. Its barrier on the bare face is 2.22 eV. Made ten times faster both ways, it raises the growth a few cycles later from 0.11 to 0.23, the most of 48 tried that pile up no residue. Over the last 20 of 200 more cycles the mean growth is 0.23 with that haste, and 0.11 without."}}, "optB88-vdW": {"outcomes": {"50 to 300 °C": "no growth of HfN", "325 °C": "unlimited growth, off the film's composition, with solid C favoured", "350 °C": "the equations couldn't be integrated", "375 to 475 °C": "unlimited growth, off the film's composition, with solid C favoured", "500 to 650 °C": "unlimited growth, off the film's composition, with solid HfC favoured"}, "°C": [100, 150, 200, 250, 300, 400], "Hf in a cycle": [0, 0, 0.027, 0.059, 0.12, 3.8], "N in a cycle": [0, 0.0071, 0.036, 0.079, 5.1], "Hf from the precursor alone, with no sink for its carbon": [0, 0, 0, 0, 0.08, 3.5], "Hf from the precursor alone, if its residues can form solids, and its carbon graphite, with no barrier": [0, 0, 0, 0, 0.08, 3.5], "C left in broken ligands by its first dose": [5.1, 6.5, 6.6, 7.8, 15, 15], "at_300_°C_where_the_cycles_give_no_growth": {"left_on_each_nm2": {"NH*": 3.3, "NH2*": 2.5, "CN*": 1.8, "cyclo[C(CH2)CHCHCHCH]*": 1.6}, "most_limiting_step": "cyclo[C(CH2)CHCHCHCH]* → cyclo[C(CH2)CHCHCHCH](g), in the dose and purge of (CH3)2NNH2. Its barrier on the bare face is 3.44 eV. Made ten times faster both ways, it raises the growth a few cycles later from 0.12 to 0.25, the most of 51 tried that pile up no residue. Over the last 20 of 200 more cycles the mean growth is 0.24 with that haste, and 0.12 without."}}, "RPBE": {"outcomes": {"50 to 650 °C": "no growth of HfN"}, "°C": [100, 150, 200, 250, 300, 350, 400], "Hf in a cycle": [0, 0, 0, 0, 0, 0, 0], "N in a cycle": [0, 0, 0, 0, 0, 0, 0], "Hf from the precursor alone, with no sink for its carbon": [0, 0, 0, 0, 0, 0, 0], "Hf from the precursor alone, if its residues can form solids, and its carbon graphite, with no barrier": [0, 0, 0, 0, 0, 0, 0], "C left in broken ligands by its first dose": [0, 0, 0, 0, 0, 0, 0], "at_400_°C_where_the_cycles_give_no_growth": {"left_on_each_nm2": {"NH*": 0.5, "CN*": 0.31}, "most_limiting_step": "Hf(CH3O)(MeCp)2(CH3)* → Hf(CH3O)(MeCp)(CH3)* + (MeCp)*, in the dose and purge of Hf(CH3O)(MeCp)2(CH3). Its barrier on the bare face is 0.24 eV. Made ten times faster both ways, it raises the growth a few cycles later from 2.4e-06 to 2.1e-05, the most of 64 tried that pile up no residue. Over the last 20 of 200 more cycles the mean growth is 2.1e-05 with that haste, and 2.4e-06 without."}}, "rev-vdW-DF2, if every adsorbate crowds every other": {"50 to 200 °C": "no growth of HfN", "225 to 275 °C": "no growth of HfN, with solid HfO2 favoured", "300 to 325 °C": "self-limited growth, off the film's composition, with solid HfO2 favoured", "350 °C": "self-limited growth, off the film's composition", "375 to 400 °C": "unlimited growth, off the film's composition, with solid C favoured", "425 °C": "unlimited growth, off the film's composition, with solid C favoured; a dose converts or removes nearly all of the main solid within reach, so the amounts may depend on that assumed depth", "450 to 525 °C": "unlimited growth, off the film's composition, with solid C favoured", "550 °C": "unlimited growth, off the film's composition, with solid HfC favoured", "575 to 650 °C": "unlimited growth, off the film's composition, with solid HfC favoured; the precursor by itself deposits more if its residues can form HfO2"}}, "one_simulated_cycle": {"about": "Cycle 27 of rev-vdW-DF2's simulation at 325 °C, on each nm². Only the largest amounts are given.", "doses": [{"dose": "Hf(CH3O)(MeCp)2(CH3)", "gases_given_off_less_taken_up": {"H2(g)": 0.81, "HCN(g)": 0.65, "NH3(g)": 0.52, "cyclo[C(CH2)CHCHCHCH](g)": 0.34, "Hf(CH3O)(MeCp)2(CH3)(g)": -0.33, "CO(g)": 0.33, "CH2NH(g)": 0.081}, "left_after_its_purge": {"cyclo[C(CH2)CHCHCHCH]*": 2.3, "CN*": 0.64, "NH*": 0.086}, "change_in_solids": {"Hf3N4(s)": 0.11}}, {"dose": "(CH3)2NNH2", "gases_given_off_less_taken_up": {"(CH3)2NNH2(g)": -39000, "CH3NCH2(g)": 39000, "H2(g)": 24000, "NH3(g)": 23000, "N2(g)": 7900, "HCN(g)": 29, "CH2NH(g)": 9.5}, "left_after_its_purge": {"cyclo[C(CH2)CHCHCHCH]*": 1.9, "CN*": 1.2, "NH*": 0.77, "NH2*": 0.55}, "change_in_solids": {}}]}, "simulated_window_up_to_400_°C": {"rev-vdW-DF2": "none", "r²SCAN+rVV10": "none", "optB88-vdW": "none", "RPBE": "none", "agreement": "No functional has one.", "rev-vdW-DF2, if every adsorbate crowds every other": "none", "rev-vdW-DF2, if the steps whose tops weren't found have no barrier": "none"}}